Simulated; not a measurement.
{"formula": "Ba6IrO2", "space_group": "C2/c", "property": "magnetic ground state among collinear orders", "method": {"name": "r²SCAN+rVV10", "program": "dft", "known_error": "On metals with no moment on V to Ni or in an f shell in our tests, it told rightly whether a magnet has a net moment or is an antiferromagnet in 4 of 7, gave moments to 7 of 18 that have no magnetic order, and made weak magnets' moments several times too large. Its competing phases and elements may have used any of our builds. Put on one zero, their energies agreed within 0.13 meV per atom in nine of ten, but about one magnetic run in fifty ended in another state."}, "notes": ["The values with spin–orbit coupling rest on a further run, with no atom moved and the spins started along c. All the others leave it out.", "The polarisation is averaged over about 0.1 eV.", "r²SCAN+rVV10 can give a metal moments that are too large, or that the real one lacks, and can choose the wrong order."], "caution": "Some of these results are doubtful; see the notes after them.", "values": {"magnetic_order": "ferromagnetic", "kind_of_order_is_decided_in_this_method": false, "net_moment_μB_per_formula_unit": 0.65, "magnetisation_T": 0.02, "spin_polarisation_at_fermi_level_percent": 10, "with_spin_orbit": {"net_spin_moment_μB_per_formula_unit": 0.63}, "without_it_on_the_same_k_points": {"net_spin_moment_μB_per_formula_unit": 0.65}, "list_of_orders": [{"order": "parallel spins", "energy_meV_per_magnetic_atom": 0}, {"order": "parallel spins with another filling of the orbitals", "energy_meV_per_magnetic_atom": 40}, {"order": "no moments", "energy_meV_per_magnetic_atom": 117}]}, "structure": {"cell": {"a": 15.711, "b": 13.194, "c": 7.849, "beta": 109.53}, "sites": [["Ba", "8f", 0.1023, 0.0672, 0.4811], ["Ba", "8f", 0.1162, 0.4321, 0.6346], ["Ba", "8f", 0.1175, 0.2553, 0.1134], ["Ir", "4e", 0, 0.4122, 0.25], ["O", "8f", 0.0686, 0.0844, 0.1366]], "relaxed_in": "r²SCAN+rVV10", "starting_structure": "a calculated one from the Alexandria database"}, "ground_state": {"method": "r²SCAN+rVV10", "program": "dft", "energy_above_hull_meV_per_atom": 83}, "notes_on_the_results": {"notes": ["A rougher run with slight opposed spins ended close enough in energy to parallel spins that those may not be the lowest, so the kind of order isn't decided.", "By their coarse meshes of k-points, the list's energies can be several meV off.", "The moment lies between the atoms.", "This is the lowest state found from seven collinear starts. The list's distances and energies, per Ir, are from rougher runs with fewer k-points, on the structure relaxed from parallel spins. With the two compared states relaxed and with the full k-points, the best other state lies 101 meV per Ir higher. Most of the moment lies outside the spheres of the atoms that count as magnetic, so these energies aren't couplings between those atoms' spins. The list leaves out further states, from +48 up. One rougher run, whose opposed spins are slight within the atomic spheres, ended 27 meV per Ir above parallel spins, and isn't counted among the other states. So parallel spins may lead by less or not at all."]}}